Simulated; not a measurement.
{"formula": "Ti6GaSb", "space_group": "Amm2", "property": "orbital make-up of the electronic states", "method": {"name": "r²SCAN, with Löwdin's projections of the states", "program": "our DFT code", "known_error": "In our tests on 61 crystals, our DFT code and VASP agreed within 0.05 eV on a centre and 1 point on a share nine times in ten, but another choice of orbitals often changes a share by 10 to 60% of itself, and typically moves a centre by 0.1 eV, or by 0.3 for an early metal's d and 0.7 for a metal's p."}, "notes": ["Our DFT code projects the states on free atoms' orbitals, made orthogonal by Löwdin's method, and our own script averages over energy, so counts and shares are approximate.", "A shell's centre is the mean energy of the middle 80% of its filled states, over all its element's atoms, and its marks are the means around their 10% and 90% points. Its count includes its share of the bonds, so a formally empty shell has one too.", "Energies are from the Fermi level, and states are counted down to −17 eV. A shell may have gaps between its marks, so its centre is a mean and needn't be a level. Weight in a distant band can pull a mark far out, and the centre too.", "Densities of states are of both spins, and are converged to about 5%, except beside narrow peaks and in dips. Those at the Fermi level are averaged over about 0.1 eV, so beside a steep edge they take in its tail.", "The rest of the states lies in shells that aren't named, such as most elements' outer s, or in no orbital, as between the atoms. Most metals' empty p shells aren't projected on, so their neighbours' counts and shares take in part of that weight.", "These states are calculated without spin–orbit coupling, which would split Sb 5p.", "The remaining notes are on the crystal's structure and ground state.", "r²SCAN can give a metal moments that are too large, or that the real one lacks, and can choose the wrong order."], "structure": {"cell": {"a": 4.672, "b": 6.155, "c": 9.501}, "sites": [["Ti", "2a", 0, 0, 0], ["Ti", "2b", 0.5, 0, 0.261], ["Ti", "4d", 0, 0.2333, 0.7239], ["Ti", "4e", 0.5, 0.2231, 0.5359], ["Ga", "2a", 0, 0, 0.4593], ["Sb", "2b", 0.5, 0, 0.8017]], "relaxed_in": "r²SCAN", "starting_structure": "a calculated one from the Alexandria database"}, "values": {"filled_shells": {"Ti 3d": {"electrons_per_atom": 3.0, "centre_eV": -1.17, "lower_mark_eV": -3.5, "upper_mark_eV": -0.2}, "Ga 4s": {"electrons_per_atom": 1.2, "centre_eV": -6.77, "lower_mark_eV": -7.4, "upper_mark_eV": -4.2}, "Ga 4p": {"electrons_per_atom": 2.8, "centre_eV": -2.31, "lower_mark_eV": -4.7, "upper_mark_eV": -0.8}, "Sb 5s": {"electrons_per_atom": 1.5, "centre_eV": -10.73, "lower_mark_eV": -11.0, "upper_mark_eV": -7.8}, "Sb 5p": {"electrons_per_atom": 3.8, "centre_eV": -4.11, "lower_mark_eV": -5.3, "upper_mark_eV": -2.0}}, "states_at_the_fermi_level_per_eV_per_atom": 0.67, "mean_states_per_eV_per_atom_in_ranges_from_the_fermi_level": {"−1.5 to 0 eV": 1.1, "−0.3 to 0 eV": 1.19, "0 to 0.3 eV": 0.54, "0 to 1.5 eV": 0.93}, "shares_at_the_fermi_level_percent": {"Ti 3d": 88, "Ga 4p": 4, "Sb 5p": 1, "the rest": 6}, "states_at_the_fermi_level_per_eV_per_atom_of_its_element": {"Ti 3d": 0.79, "Ga 4s": 0.007, "Ga 4p": 0.21, "Sb 5s": 0.006, "Sb 5p": 0.078}}, "ground_state": {"method": "r²SCAN", "program": "our DFT code", "energy_above_hull_meV_per_atom": 14, "magnetic_order": "antiferromagnetic"}, "notes_on_the_results": {"notes": ["Within 1.5 eV of the Fermi level the density of states, per eV and atom and averaged over about 0.1 eV, is highest (1.68) at −0.50 eV. It stays above half of that from −0.97 to −0.03 eV. Within 1.5 eV of the Fermi level it is lowest (0.50) at +0.15 eV."]}, "run_times": {"this_property": ["Our DFT code, r²SCAN single point with density of states (16 atoms, 192 k-points, 1,078-point k-mesh for the density of states, spin-polarised): 4.7 min on 16 vCPUs (AMD EPYC)."]}}